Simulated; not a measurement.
{"formula": "LaTh3N4", "space_group": "Cmmm", "property": "electric field gradients and quadrupole couplings", "method": {"name": "r²SCAN", "program": "dft", "known_error": "In our tests on 74 crystals, 83 quadrupole couplings of various elements lay typically 10% from the measured ones, and within 25% four times in five, though small ones can be far off."}, "notes": ["The gradients are for atoms at rest. Vzz is the tensor's principal value of largest size. A coupling is the size of eQVzz/h, for the isotope's tabulated quadrupole moment Q (Stone, IAEA, INDC(NDS)-0833, 2021). A site's number counts its element's sites in the structure's order.", "Spin–orbit coupling is left out, which can move the gradients at and beside Th. In our tests it moved some heavy elements' by next to nothing, and Bi's in Bi₂Se₃ by over half.", "We haven't compared a gradient at Th1 and Th2 with measurement, so the known error doesn't cover it."], "caution": "Some of these results are doubtful; see the notes after them.", "structure": {"cell": {"a": 7.351, "b": 10.4, "c": 3.676}, "sites": [["La", "2a", 0, 0, 0], ["Th", "2b", 0.5, 0, 0], ["Th", "4f", 0.25, 0.25, 0.5], ["N", "4h", 0.2665, 0, 0.5], ["N", "4i", 0, 0.2575, 0]], "relaxed_in": "r²SCAN", "starting_structure": "a calculated one from the Alexandria database"}, "values": {"sites": {"La": {"Vzz_1e21_V_per_m2": 3.14, "asymmetry": 0.93, "isotope": "139La", "quadrupole_coupling_size_MHz": 15.7, "highest_NQR_line_MHz": 3.04}, "Th1": {"Vzz_1e21_V_per_m2": -11.1, "asymmetry": 0.68, "isotope": "229Th", "quadrupole_coupling_size_MHz": 832, "highest_NQR_line_MHz": 232}, "Th2": {"Vzz_1e21_V_per_m2": -11.4, "asymmetry": 1.0, "isotope": "229Th", "quadrupole_coupling_size_MHz": 858, "highest_NQR_line_MHz": 227}, "N1": {"Vzz_1e21_V_per_m2": 0.37, "asymmetry": 0.42, "Vzz_axis": "along b (towards a neighbouring Th)", "isotope": "14N", "quadrupole_coupling_size_MHz": 0.181, "highest_NQR_line_MHz": 0.155}, "N2": {"Vzz_1e21_V_per_m2": -0.31, "asymmetry": 0.21, "Vzz_axis": "along b (along its bonds to La and Th)", "isotope": "14N", "quadrupole_coupling_size_MHz": 0.154, "highest_NQR_line_MHz": 0.124}}}, "ground_state": {"method": "r²SCAN", "program": "dft", "energy_above_hull_meV_per_atom": 8, "magnetic_order": "none"}, "notes_on_the_results": {"notes": ["By Löwdin's projections, N1's p orbital along the axis of Vzz holds 1.36 electrons, and the two across it 1.37 each on average; N2's p orbital along the axis of Vzz holds 1.37 electrons, and the two across it 1.37 each on average. These counts move charge from anions to cations, so they compare only between sites with like neighbours, and to about 0.03 electron. In our tests an imbalance of under 0.2 electron followed the gradient poorly.", "At La, Th1 and Th2, a coarser mesh of k-points may change the gradient by up to a quarter, or by 0.04 × 10²¹ V/m² where it is small.", "Where the asymmetry is near 1, Vzz's sign and axis say little."]}, "run_times": {"this_property": ["r²SCAN single point with electric field gradients, 2 runs (8 atoms): 9 s (1,296 k-points) and 10 s (2,662 k-points) on 16 vCPUs (AMD EPYC).", "r²SCAN single point (8 atoms, 600 k-points): 13 s on 4 vCPUs (AMD EPYC).", "Together these used 5.9 vCPU-minutes."]}}